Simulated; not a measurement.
{"formula": "Pd2ZrGe", "space_group": "Cmcm", "property": "optical response and colour of a metal", "method": {"name": "r²SCAN", "program": "dft", "known_error": "In our tests on 21 metals, its reflectance near 633 nm missed the measured one by 4 percentage points in the median, but by 19 to 28 in copper, TiN and AuAl₂, and in an earlier test by 38 in VN."}, "notes": ["The spectrum is that of independent particles, without local fields or spin–orbit coupling. The free electrons' damping isn't calculated, but taken as 0.1 eV. The transitions between bands are smeared by 0.1 eV, and their lifetimes, which would smooth peaks and dips, are left out.", "A reflectance is a flat surface's at normal incidence, and the colour is that of its mirror reflection in daylight. They and ε are means over polarisations. The film is free-standing and has that mean ε, and the sunlight is AM1.5G. The sphere is far smaller than the wavelength, and a value for a range is a mean over photon energy. The dip is the lowest clear local minimum from 390 to 750 nm, and its place is only rough.", "The lowest plasmon is taken as the first energy at which ε₁ rises through zero with an ε₂ under 2, or under 5 if that zero is sharp. The strongest peak of energy loss can lie far higher. Over 8 eV ε₁ often grazes zero, so the plasmon can be many eV wide, and another zero could have counted. Its energy hasn't been tested against measurement."], "structure": {"cell": {"a": 3.833, "b": 9.86, "c": 7.066}, "sites": [["Pd", "8f", 0, 0.1341, 0.0525], ["Zr", "4c", 0, 0.4455, 0.25], ["Ge", "4c", 0, 0.7305, 0.25]], "relaxed_in": "r²SCAN", "starting_structure": "a calculated one from the Alexandria database"}, "values": {"unscreened_plasma_energy_of_free_electrons_eV": 3.97, "least_unscreened_plasma_energy_over_polarisations_eV": 3.22, "polarisation_of_plasmon_and_onset": "along a", "lowest_plasmon_eV": 16.41, "interband_onset_eV": null, "reflectance_percent": {"450 nm": 49, "550 nm": 54, "633 nm": 52, "650 nm": 53}, "permittivity_at_633_nm": {"ε1": 4.3, "ε2": 23}, "dip_in_reflectance": {"wavelength_nm": 410, "reflectance_percent": 46}, "interband_ε2": {"0.5 eV": 34, "0.75 eV": 23, "1 eV": 18, "1.25 eV": 26, "1.5 eV": 26, "2 eV": 22, "3 eV": 14, "5 eV": 7.5}, "colour_CIELAB": {"L*": 78, "a*": -3, "b*": 4, "C*": 5}, "sunlight_absorbed_by_an_opaque_piece_percent": 46, "daylight_through_a_10_nm_film_percent": 21, "width_of_hyperbolic_range_eV": 0.0, "absorption_of_a_small_sphere_in_water_um2_per_um3": {"400 to 700 nm": 14, "700 to 1350 nm": 4.7}, "mean_interband_ε2_from_800_to_2500_nm": 24}, "ground_state": {"method": "r²SCAN", "program": "dft", "energy_above_hull_meV_per_atom": 90, "magnetic_order": "none"}, "notes_on_the_results": {"notes": ["The free electrons' plasma energy is 3.97 eV (4.6 along a, 3.2 along b and 4.0 along c). The plasmon is given for light polarised along a, where the crystal conducts best. That polarisation's ε₁ first rises through zero at 0.91 eV, but with an ε₂ of 14 that is too damped to count as a plasmon. The lowest zero that is sharp, or has little loss, is the plasmon at 16.41 eV.", "Up to 8 eV, the mean ε₂ of the transitions between bands has a local peak of 27 at 1.4 eV. For light polarised along a, the ε₂ of the transitions between bands is already over 1 at 0.3 eV, the lowest energy that is looked at, so no onset is given. A clear window, in which it stays under 1 just above the plasmon, is looked for only where the plasmon lies under 5 eV.", "At 633 nm, by axis, ε is 4.8 + 23i along a, 3.0 + 28i along b and 5.1 + 17i along c. Depending on the polarisation, it reflects 53% along a, 58% along b and 47% along c, a contrast of 11 points.", "The absorption of a small sphere of it in water has no strong, clear peak between 0.5 and 5 eV, but rises to 63 μm² per μm³ by 5 eV. The sphere's plasmon needs ε₁ near −3.5 and a small ε₂.", "From 2.06 eV to 2.95 eV, ε₁ is negative for one polarisation and positive for another, and that is the widest of several such stretches. But to count as hyperbolic it has to be larger in size than ε₂ in both, and no such range is 0.05 eV wide. Within that stretch it comes nearest at 2.32 eV, where ε is 1.3 + 20i along a, −4.3 + 20i along b and 4.8 + 22i along c."]}, "run_times": {"this_property": ["r²SCAN single point with independent-particle optics (8 atoms, 480 k-points, 240-point k-mesh for the optics, 135 bands, k·p interpolation between the k-points): 1.8 min on 4 vCPUs (AMD EPYC)."]}}